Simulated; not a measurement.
{"formula": "LaRu2Al10", "space_group": "Cmcm", "property": "electric field gradients and quadrupole couplings", "method": {"name": "r²SCAN", "program": "dft", "known_error": "In our tests on 74 crystals, 83 quadrupole couplings of various elements lay typically 10% from the measured ones, and within 25% four times in five, though small ones can be far off."}, "notes": ["The gradients are for atoms at rest. Vzz is the tensor's principal value of largest size. A coupling is the size of eQVzz/h, for the isotope's tabulated quadrupole moment Q (Stone, IAEA, INDC(NDS)-0833, 2021). A site's number counts its element's sites in the structure's order."], "caution": "Some of these results are doubtful; see the notes after them.", "values": {"sites": {"La": {"Vzz_1e21_V_per_m2": -0.79, "asymmetry": 0.4, "isotope": "139La", "quadrupole_coupling_size_MHz": 3.92, "highest_NQR_line_MHz": 0.827}, "Ru": {"Vzz_1e21_V_per_m2": 2.75, "asymmetry": 0.48, "isotope": "101Ru", "quadrupole_coupling_size_MHz": 30.6, "highest_NQR_line_MHz": 8.82}, "Al1": {"Vzz_1e21_V_per_m2": -3.92, "asymmetry": 0.01, "Vzz_axis": "along b (towards a neighbouring Ru)", "isotope": "27Al", "quadrupole_coupling_size_MHz": 13.9, "highest_NQR_line_MHz": 4.17}, "Al2": {"Vzz_1e21_V_per_m2": 2.51, "asymmetry": 0.01, "Vzz_axis": "at 64° to its shortest bond (to Al)", "isotope": "27Al", "quadrupole_coupling_size_MHz": 8.91, "highest_NQR_line_MHz": 2.67}, "Al3": {"Vzz_1e21_V_per_m2": 3.08, "asymmetry": 0.05, "Vzz_axis": "at 44° to its shortest bond (to Al)", "isotope": "27Al", "quadrupole_coupling_size_MHz": 10.9, "highest_NQR_line_MHz": 3.27}, "Al4": {"Vzz_1e21_V_per_m2": -0.74, "asymmetry": 0.75, "Vzz_axis": "towards a neighbouring Al", "isotope": "27Al", "quadrupole_coupling_size_MHz": 2.63, "highest_NQR_line_MHz": 0.726}, "Al5": {"Vzz_1e21_V_per_m2": 2.86, "asymmetry": 0.58, "Vzz_axis": "along a", "isotope": "27Al", "quadrupole_coupling_size_MHz": 10.1, "highest_NQR_line_MHz": 2.87}}}, "structure": {"cell": {"a": 9.107, "b": 10.294, "c": 9.171}, "sites": [["La", "4c", 0, 0.1216, 0.25], ["Ru", "8d", 0.25, 0.25, 0], ["Al", "8e", 0.2295, 0, 0], ["Al", "8f", 0, 0.164, 0.6019], ["Al", "8f", 0, 0.3782, 0.0523], ["Al", "8g", 0.1481, 0.63, 0.25], ["Al", "8g", 0.2278, 0.3643, 0.25]], "relaxed_in": "r²SCAN", "starting_structure": "a calculated one from the Materials Project"}, "ground_state": {"method": "r²SCAN", "program": "dft", "energy_above_hull_meV_per_atom": 0, "magnetic_order": "none"}, "notes_on_the_results": {"notes": ["By Löwdin's projections, Al1's p orbital along the axis of Vzz holds 0.79 electrons, and the two across it 0.63 each on average; Al3's p orbital along the axis of Vzz holds 0.61 electrons, and the two across it 0.76 each on average; Al5's p orbital along the axis of Vzz holds 0.64 electrons, and the two across it 0.78 each on average. These counts move charge from anions to cations, so they compare only between sites with like neighbours, and to about 0.03 electron. In our tests an imbalance of under 0.2 electron followed the gradient poorly.", "At La and Ru, a coarser mesh of k-points may change the gradient by up to a quarter, or by 0.04 × 10²¹ V/m² where it is small."]}, "run_times": {"this_property": ["r²SCAN single point with electric field gradients, 2 runs (26 atoms): 11 s (128 k-points) and 15 s (256 k-points) on 16 vCPUs (AMD EPYC).", "r²SCAN single point (26 atoms, 240 k-points): 16 s on 16 vCPUs (AMD EPYC).", "Together these used 11 vCPU-minutes."]}}